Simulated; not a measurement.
{"formula": "Ta2V3Cu", "space_group": "P6_3/mmc", "property": "electric field gradients and quadrupole couplings", "method": {"name": "r²SCAN", "program": "dft", "known_error": "In our tests on 74 crystals, 83 quadrupole couplings of various elements lay typically 10% from the measured ones, and within 25% four times in five, though small ones can be far off."}, "notes": ["The gradients are for atoms at rest. Vzz is the tensor's principal value of largest size. A coupling is the size of eQVzz/h, for the isotope's tabulated quadrupole moment Q (Stone, IAEA, INDC(NDS)-0833, 2021).", "Spin–orbit coupling is left out, which can move the gradients at and beside Ta. In our tests it moved some heavy elements' by next to nothing, and Bi's in Bi₂Se₃ by over half."], "caution": "Some of these results are doubtful; see the notes after them.", "values": {"sites": {"Ta": {"Vzz_1e21_V_per_m2": -4.96, "asymmetry": 0.0, "isotope": "181Ta", "quadrupole_coupling_size_MHz": 380, "highest_NQR_line_MHz": 81.4}, "V": {"Vzz_1e21_V_per_m2": 3.36, "asymmetry": 0.56, "isotope": "51V", "quadrupole_coupling_size_MHz": 4.22, "highest_NQR_line_MHz": 0.876}, "Cu": {"Vzz_1e21_V_per_m2": 1.79, "asymmetry": 0.0, "Vzz_axis": "along c", "isotope": "63Cu", "quadrupole_coupling_size_MHz": 9.54, "highest_NQR_line_MHz": 4.77}}}, "structure": {"cell": {"a": 4.919, "c": 8.331}, "sites": [["Ta", "4f", "1/3", "2/3", 0.0586], ["V", "6h", 0.8263, 0.6526, 0.25], ["Cu", "2a", 0, 0, 0]], "relaxed_in": "r²SCAN", "starting_structure": "a calculated one from the Materials Project"}, "ground_state": {"method": "r²SCAN", "program": "dft", "energy_above_hull_meV_per_atom": 58, "magnetic_order": "none"}, "notes_on_the_results": {"notes": ["By Löwdin's projections, Cu's d orbitals hold 9.56 electrons, and dxy + dx²−y² − (dxz + dyz)/2 − dz² is +0.05, with z along the axis of Vzz. These counts move charge from anions to cations, so they compare only between sites with like neighbours, and to about 0.03 electron. A positive imbalance makes Vzz more positive, but uneven p orbitals, which aren't counted, often outweigh it.", "At Ta and V, a coarser mesh of k-points may change the gradient by up to a quarter, or by 0.04 × 10²¹ V/m² where it is small."]}, "run_times": {"this_property": ["r²SCAN single point with electric field gradients (12 atoms, 1,352 k-points): 5 s on 16 vCPUs (AMD EPYC).", "r²SCAN single point with electric field gradients (12 atoms, 600 k-points): 13 s on 4 vCPUs (AMD EPYC).", "r²SCAN single point (12 atoms, 600 k-points): 56 s on 4 vCPUs (Intel Xeon).", "Together these used 5.9 vCPU-minutes."]}}